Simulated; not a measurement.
{"formula": "Ca4Pd2Au3", "space_group": "P-3m1", "property": "optical response and colour of a metal", "method": {"name": "r²SCAN", "program": "dft", "known_error": "In our tests on 21 metals, its reflectance near 633 nm missed the measured one by 4 percentage points in the median, but by 19 to 28 in copper, TiN and AuAl₂, and in an earlier test by 38 in VN."}, "notes": ["The spectrum is that of independent particles, without local fields or spin–orbit coupling. The free electrons' damping isn't calculated, but taken as 0.1 eV. The transitions between bands are smeared by 0.1 eV, and their lifetimes, which would smooth peaks and dips, are left out.", "A reflectance is a flat surface's at normal incidence, and the colour is that of its mirror reflection in daylight. They and ε are means over polarisations. The film is free-standing and has that mean ε, and the sunlight is AM1.5G. The sphere is far smaller than the wavelength, and a value for a range is a mean over photon energy.", "r²SCAN puts the filled d bands of Au too high, so any transitions from them begin too low, in a true metal by some tenths of an eV.", "The lowest plasmon is taken as the first energy at which ε₁ rises through zero with an ε₂ under 2, or under 5 if that zero is sharp. The strongest peak of energy loss can lie far higher. Over 8 eV ε₁ often grazes zero, so the plasmon can be many eV wide, and another zero could have counted. Its energy hasn't been tested against measurement."], "structure": {"cell": {"a": 4.877, "c": 9.62}, "sites": [["Ca", "2c", 0, 0, 0.3322], ["Ca", "2d", "1/3", "2/3", 0.1133], ["Pd", "2d", "1/3", "2/3", 0.7938], ["Au", "1a", 0, 0, 0], ["Au", "2d", "1/3", "2/3", 0.4969]], "relaxed_in": "r²SCAN", "starting_structure": "a calculated one from the Alexandria database"}, "values": {"unscreened_plasma_energy_of_free_electrons_eV": 3.85, "least_unscreened_plasma_energy_over_polarisations_eV": 3.68, "polarisation_of_plasmon_and_onset": "none, as they are those of the mean ε", "lowest_plasmon_eV": 10.33, "interband_onset_eV": null, "reflectance_percent": {"450 nm": 47, "550 nm": 63, "633 nm": 68, "650 nm": 69}, "permittivity_at_633_nm": {"ε1": -10, "ε2": 11}, "interband_ε2": {"0.5 eV": 90, "0.75 eV": 41, "1 eV": 32, "1.25 eV": 26, "1.5 eV": 26, "2 eV": 11, "3 eV": 5.6, "5 eV": 5.2}, "plasmonic_quality_−ε1/ε2_at_633_nm": 0.92, "colour_CIELAB": {"L*": 83, "a*": 0, "b*": 14, "C*": 14}, "sunlight_absorbed_by_an_opaque_piece_percent": 36, "daylight_through_a_10_nm_film_percent": 41, "width_of_hyperbolic_range_eV": 0.0, "absorption_of_a_small_sphere_in_water_um2_per_um3": {"400 to 700 nm": 33, "700 to 1350 nm": 5.1}, "mean_interband_ε2_from_800_to_2500_nm": 39}, "ground_state": {"method": "r²SCAN", "program": "dft", "energy_above_hull_meV_per_atom": 113, "magnetic_order": "none"}, "notes_on_the_results": {"notes": ["The free electrons' plasma energy is 3.85 eV (3.9 across c and 3.7 along c). The mean ε₁ first rises through zero at 3.66 eV, but with an ε₂ of 5.2 that is too damped to count as a plasmon. The lowest zero that is sharp, or has little loss, is the plasmon at 10.33 eV.", "Up to 8 eV, the mean ε₂ of the transitions between bands has a local peak of 5.4 at 6.1 eV. It is already over 1 at 0.3 eV, the lowest energy that is looked at, so no onset is given. A clear window, in which it stays under 1 just above the plasmon, is looked for only where the plasmon lies under 5 eV.", "At 633 nm, depending on the polarisation, it reflects 67% across c and 70% along c, a contrast of 3 points.", "The absorption of a small sphere of it in water has no strong, clear peak between 0.5 and 5 eV. The sphere's plasmon needs ε₁ near −3.5 and a small ε₂.", "From 3.37 eV to 4.41 eV, ε₁ is negative for one polarisation and positive for another, and that is the widest of several such stretches. But to count as hyperbolic it has to be larger in size than ε₂ in both, and no such range is 0.05 eV wide. Within that stretch it comes nearest at 3.68 eV, where ε is 0.85 + 5.8i across c and −1.6 + 4.0i along c."]}, "run_times": {"this_property": ["r²SCAN single point with independent-particle optics (9 atoms, 375 k-points, 156 bands, k·p interpolation between the k-points): 1.8 min on 4 vCPUs (Intel Xeon)."]}}